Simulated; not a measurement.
{"series": "A free film of tetragonal (P4₂/nmc) HfO2 with (110) faces, 6 layers of cations thick, at its crystal's own lattice, with n × (O replaced by 2 F) on each face of the cell", "what_changes": "the number n", "about": "These values are gathered from the members' own records, and the series may have further members that aren't given here. A pair of members is compared in the methods that have both. The methods disagree on it if two put it in opposite orders, each by more than any stated margin, and it's otherwise too close to tell if one is within that margin. Signs are counted likewise. A percentage is null where the mean size is within the margin. Agreement between methods doesn't show that they're right.", "quantities": [{"quantity": "the mean surface energy of its two faces, against free HF and H2O at 0 K, in J/m²", "methods_and_checks": ["Single points, in VASP unless another code is named, on r²SCAN+rVV10 structures that the learned potential PET-MAD searched, at 0 K with static nuclei. One-shot HSE06 is HSE06's energy and levels on r²SCAN+rVV10's orbitals, without self-consistency. It hasn't been checked against measurements. A search with twice the effort, from another seed, found a lower form, by over 0.02 J/m², in 3 of 34 films with an ending or moved ions that keep their phase. The largest gain was 0.09 J/m², or 8% of their mean surface energy. The records give the forms so found, but a film with no such start may have missed as much."], "members": [{"member": "n = 1", "note": "A film that we count as having left this phase is 0.80 J/m² lower in r²SCAN+rVV10. Any faces with which it leaves its phase are passed over, so its faces needn't be those that it has at other thicknesses.", "r²SCAN+rVV10": 0.537, "r²SCAN": 0.312, "PBEsol": 0.376, "LDA": 0.459, "one-shot HSE06": 0.308, "HSE06": 0.306}, {"member": "n = 2", "note": "A film that we count as having left this phase is 0.28 J/m² lower in r²SCAN+rVV10. Any faces with which it leaves its phase are passed over, so its faces needn't be those that it has at other thicknesses.", "r²SCAN+rVV10": -1.418, "r²SCAN": -1.575, "PBEsol": -1.301, "LDA": -1.458, "one-shot HSE06": -1.408, "HSE06": -1.409}], "agreement": {"margin": 0.02, "all methods": {"on_each_member's_sign": {"agree": 2, "disagree": 0}, "on_each_pair's_order": {"agree": 1, "disagree": 0}}, "r²SCAN against r²SCAN+rVV10": {"on_each_member's_sign": {"agree": 2, "disagree": 0}, "on_each_pair's_order": {"agree": 1, "disagree": 0}, "mean_difference": -0.191, "mean_absolute_difference_as_percent_of_the_mean_size": 19.5, "mean_absolute_difference_in_changes_between_members_as_percent_of_their_mean_size": 3.5}, "PBEsol against r²SCAN+rVV10": {"on_each_member's_sign": {"agree": 2, "disagree": 0}, "on_each_pair's_order": {"agree": 1, "disagree": 0}, "mean_difference": -0.022, "mean_absolute_difference_as_percent_of_the_mean_size": 14.2, "mean_absolute_difference_in_changes_between_members_as_percent_of_their_mean_size": 14.2}, "LDA against r²SCAN+rVV10": {"on_each_member's_sign": {"agree": 2, "disagree": 0}, "on_each_pair's_order": {"agree": 1, "disagree": 0}, "mean_difference": -0.059, "mean_absolute_difference_as_percent_of_the_mean_size": 6.0, "mean_absolute_difference_in_changes_between_members_as_percent_of_their_mean_size": 1.9}, "one-shot HSE06 against r²SCAN+rVV10": {"on_each_member's_sign": {"agree": 2, "disagree": 0}, "on_each_pair's_order": {"agree": 1, "disagree": 0}, "mean_difference": -0.11, "mean_absolute_difference_as_percent_of_the_mean_size": 12.2, "mean_absolute_difference_in_changes_between_members_as_percent_of_their_mean_size": 12.2}, "HSE06 against r²SCAN+rVV10": {"on_each_member's_sign": {"agree": 2, "disagree": 0}, "on_each_pair's_order": {"agree": 1, "disagree": 0}, "mean_difference": -0.111, "mean_absolute_difference_as_percent_of_the_mean_size": 12.3, "mean_absolute_difference_in_changes_between_members_as_percent_of_their_mean_size": 12.3}}}, {"quantity": "the film's energy over the compound's usual crystal, against free HF and H2O at 0 K, in meV per cation", "methods_and_checks": ["Single points, in VASP unless another code is named, on r²SCAN+rVV10 structures that the learned potential PET-MAD searched, at 0 K with static nuclei. One-shot HSE06 is HSE06's energy and levels on r²SCAN+rVV10's orbitals, without self-consistency. It hasn't been checked against measurements. A search with twice the effort, from another seed, found a lower form, by over 0.02 J/m², in 3 of 34 films with an ending or moved ions that keep their phase. The largest gain was 0.09 J/m², or 8% of their mean surface energy. The records give the forms so found, but a film with no such start may have missed as much."], "members": [{"member": "n = 1", "note": "A film that we count as having left this phase is 0.80 J/m² lower in r²SCAN+rVV10. Any faces with which it leaves its phase are passed over, so its faces needn't be those that it has at other thicknesses.", "r²SCAN+rVV10": 273.1, "r²SCAN": 231.9, "PBEsol": 236.5, "LDA": 238.8, "one-shot HSE06": 238.7, "HSE06": 237.4}, {"member": "n = 2", "note": "A film that we count as having left this phase is 0.28 J/m² lower in r²SCAN+rVV10. Any faces with which it leaves its phase are passed over, so its faces needn't be those that it has at other thicknesses.", "r²SCAN+rVV10": -255.8, "r²SCAN": -278.5, "PBEsol": -217.1, "LDA": -279.8, "one-shot HSE06": -225.4, "HSE06": -226.4}], "agreement": {"margin": 3.0, "all methods": {"on_each_member's_sign": {"agree": 2, "disagree": 0}, "on_each_pair's_order": {"agree": 1, "disagree": 0}}, "r²SCAN against r²SCAN+rVV10": {"on_each_member's_sign": {"agree": 2, "disagree": 0}, "on_each_pair's_order": {"agree": 1, "disagree": 0}, "mean_difference": -32.0, "mean_absolute_difference_as_percent_of_the_mean_size": 12.1, "mean_absolute_difference_in_changes_between_members_as_percent_of_their_mean_size": 3.5}, "PBEsol against r²SCAN+rVV10": {"on_each_member's_sign": {"agree": 2, "disagree": 0}, "on_each_pair's_order": {"agree": 1, "disagree": 0}, "mean_difference": 1.05, "mean_absolute_difference_as_percent_of_the_mean_size": 14.2, "mean_absolute_difference_in_changes_between_members_as_percent_of_their_mean_size": 14.2}, "LDA against r²SCAN+rVV10": {"on_each_member's_sign": {"agree": 2, "disagree": 0}, "on_each_pair's_order": {"agree": 1, "disagree": 0}, "mean_difference": -29.2, "mean_absolute_difference_as_percent_of_the_mean_size": 11.0, "mean_absolute_difference_in_changes_between_members_as_percent_of_their_mean_size": 1.9}, "one-shot HSE06 against r²SCAN+rVV10": {"on_each_member's_sign": {"agree": 2, "disagree": 0}, "on_each_pair's_order": {"agree": 1, "disagree": 0}, "mean_difference": -2.0, "mean_absolute_difference_as_percent_of_the_mean_size": 12.3, "mean_absolute_difference_in_changes_between_members_as_percent_of_their_mean_size": 12.3}, "HSE06 against r²SCAN+rVV10": {"on_each_member's_sign": {"agree": 2, "disagree": 0}, "on_each_pair's_order": {"agree": 1, "disagree": 0}, "mean_difference": -3.15, "mean_absolute_difference_as_percent_of_the_mean_size": 12.3, "mean_absolute_difference_in_changes_between_members_as_percent_of_their_mean_size": 12.3}}}, {"quantity": "the film's gap, in eV", "methods_and_checks": ["Single points, in VASP unless another code is named, on r²SCAN+rVV10 structures that the learned potential PET-MAD searched, at 0 K with static nuclei. One-shot HSE06 is HSE06's energy and levels on r²SCAN+rVV10's orbitals, without self-consistency. The crystals' ionisation energies in HSE06, one-shot or self-consistent, against 9 from photoemission on oxides and GaN: 7% off on average (our mark is 10%), and 3 are too large in size; the changes between them are 71% off (mark 50%), and 24 of 27 go the right way. This missed our marks. A search with twice the effort, from another seed, found a lower form, by over 0.02 J/m², in 3 of 34 films with an ending or moved ions that keep their phase. The largest gain was 0.09 J/m², or 8% of their mean surface energy. The records give the forms so found, but a film with no such start may have missed as much. One-shot gaps are wider than self-consistent ones by 10% in TiO2, 32% in CeO2, and within 5% of them in our other compounds that had both."], "members": [{"member": "n = 1", "note": "A film that we count as having left this phase is 0.80 J/m² lower in r²SCAN+rVV10. Any faces with which it leaves its phase are passed over, so its faces needn't be those that it has at other thicknesses.", "r²SCAN+rVV10": 4.67, "one-shot HSE06": 5.94, "HSE06": 5.78}, {"member": "n = 2", "note": "A film that we count as having left this phase is 0.28 J/m² lower in r²SCAN+rVV10. Any faces with which it leaves its phase are passed over, so its faces needn't be those that it has at other thicknesses.", "r²SCAN+rVV10": 5.08, "one-shot HSE06": 6.33, "HSE06": 6.22}], "agreement": {"margin": 0.05, "all methods": {"on_each_member's_sign": {"agree": 2, "disagree": 0}, "on_each_pair's_order": {"agree": 1, "disagree": 0}}, "one-shot HSE06 against r²SCAN+rVV10": {"on_each_member's_sign": {"agree": 2, "disagree": 0}, "on_each_pair's_order": {"agree": 1, "disagree": 0}, "mean_difference": 1.26, "mean_absolute_difference_as_percent_of_the_mean_size": 25.8, "mean_absolute_difference_in_changes_between_members_as_percent_of_their_mean_size": 4.9}, "HSE06 against r²SCAN+rVV10": {"on_each_member's_sign": {"agree": 2, "disagree": 0}, "on_each_pair's_order": {"agree": 1, "disagree": 0}, "mean_difference": 1.12, "mean_absolute_difference_as_percent_of_the_mean_size": 23.1, "mean_absolute_difference_in_changes_between_members_as_percent_of_their_mean_size": 7.3}}}, {"quantity": "the crystal's ionisation energy through the film's faces, as their mean, in eV", "methods_and_checks": ["Single points, in VASP unless another code is named, on r²SCAN+rVV10 structures that the learned potential PET-MAD searched, at 0 K with static nuclei. One-shot HSE06 is HSE06's energy and levels on r²SCAN+rVV10's orbitals, without self-consistency. The crystals' ionisation energies in HSE06, one-shot or self-consistent, against 9 from photoemission on oxides and GaN: 7% off on average (our mark is 10%), and 3 are too large in size; the changes between them are 71% off (mark 50%), and 24 of 27 go the right way. This missed our marks. A search with twice the effort, from another seed, found a lower form, by over 0.02 J/m², in 3 of 34 films with an ending or moved ions that keep their phase. The largest gain was 0.09 J/m², or 8% of their mean surface energy. The records give the forms so found, but a film with no such start may have missed as much. One-shot gaps are wider than self-consistent ones by 10% in TiO2, 32% in CeO2, and within 5% of them in our other compounds that had both."], "members": [{"member": "n = 1", "note": "A film that we count as having left this phase is 0.80 J/m² lower in r²SCAN+rVV10. Any faces with which it leaves its phase are passed over, so its faces needn't be those that it has at other thicknesses.", "r²SCAN+rVV10": 8.65, "one-shot HSE06": 9.36, "HSE06": 9.44}, {"member": "n = 2", "note": "A film that we count as having left this phase is 0.28 J/m² lower in r²SCAN+rVV10. Any faces with which it leaves its phase are passed over, so its faces needn't be those that it has at other thicknesses.", "r²SCAN+rVV10": 8.3, "one-shot HSE06": 9.01, "HSE06": 9.09}], "agreement": {"margin": 0.05, "all methods": {"on_each_member's_sign": {"agree": 2, "disagree": 0}, "on_each_pair's_order": {"agree": 1, "disagree": 0}}, "one-shot HSE06 against r²SCAN+rVV10": {"on_each_member's_sign": {"agree": 2, "disagree": 0}, "on_each_pair's_order": {"agree": 1, "disagree": 0}, "mean_difference": 0.71, "mean_absolute_difference_as_percent_of_the_mean_size": 8.4, "mean_absolute_difference_in_changes_between_members_as_percent_of_their_mean_size": 0.0}, "HSE06 against r²SCAN+rVV10": {"on_each_member's_sign": {"agree": 2, "disagree": 0}, "on_each_pair's_order": {"agree": 1, "disagree": 0}, "mean_difference": 0.79, "mean_absolute_difference_as_percent_of_the_mean_size": 9.3, "mean_absolute_difference_in_changes_between_members_as_percent_of_their_mean_size": 0.0}}}, {"quantity": "the energy of the change from the bare film, against free HF and H2O at 0 K, in eV for each (O replaced by 2 F)", "methods_and_checks": ["Single points, in VASP unless another code is named, on r²SCAN+rVV10 structures that the learned potential PET-MAD searched, at 0 K with static nuclei. One-shot HSE06 is HSE06's energy and levels on r²SCAN+rVV10's orbitals, without self-consistency. It hasn't been checked against measurements. A search with twice the effort, from another seed, found a lower form, by over 0.02 J/m², in 3 of 34 films with an ending or moved ions that keep their phase. The largest gain was 0.09 J/m², or 8% of their mean surface energy. The records give the forms so found, but a film with no such start may have missed as much."], "members": [{"member": "n = 1", "note": "A film that we count as having left this phase is 0.80 J/m² lower in r²SCAN+rVV10. Any faces with which it leaves its phase are passed over, so its faces needn't be those that it has at other thicknesses.", "r²SCAN+rVV10": -2.838, "r²SCAN": -2.74, "PBEsol": -2.512, "LDA": -2.912, "one-shot HSE06": -2.529, "HSE06": -2.526}, {"member": "n = 2", "note": "A film that we count as having left this phase is 0.28 J/m² lower in r²SCAN+rVV10. Any faces with which it leaves its phase are passed over, so its faces needn't be those that it has at other thicknesses.", "r²SCAN+rVV10": -3.006, "r²SCAN": -2.901, "PBEsol": -2.617, "LDA": -3.012, "one-shot HSE06": -2.657, "HSE06": -2.654}], "agreement": {"margin": 0.03, "all methods": {"on_each_member's_sign": {"agree": 2, "disagree": 0}, "on_each_pair's_order": {"agree": 1, "disagree": 0}}, "r²SCAN against r²SCAN+rVV10": {"on_each_member's_sign": {"agree": 2, "disagree": 0}, "on_each_pair's_order": {"agree": 1, "disagree": 0}, "mean_difference": 0.101, "mean_absolute_difference_as_percent_of_the_mean_size": 3.5, "mean_absolute_difference_in_changes_between_members_as_percent_of_their_mean_size": 4.2}, "PBEsol against r²SCAN+rVV10": {"on_each_member's_sign": {"agree": 2, "disagree": 0}, "on_each_pair's_order": {"agree": 1, "disagree": 0}, "mean_difference": 0.357, "mean_absolute_difference_as_percent_of_the_mean_size": 12.2, "mean_absolute_difference_in_changes_between_members_as_percent_of_their_mean_size": 37.5}, "LDA against r²SCAN+rVV10": {"on_each_member's_sign": {"agree": 2, "disagree": 0}, "on_each_pair's_order": {"agree": 1, "disagree": 0}, "mean_difference": -0.04, "mean_absolute_difference_as_percent_of_the_mean_size": 1.4, "mean_absolute_difference_in_changes_between_members_as_percent_of_their_mean_size": 40.5}, "one-shot HSE06 against r²SCAN+rVV10": {"on_each_member's_sign": {"agree": 2, "disagree": 0}, "on_each_pair's_order": {"agree": 1, "disagree": 0}, "mean_difference": 0.329, "mean_absolute_difference_as_percent_of_the_mean_size": 11.3, "mean_absolute_difference_in_changes_between_members_as_percent_of_their_mean_size": 23.8}, "HSE06 against r²SCAN+rVV10": {"on_each_member's_sign": {"agree": 2, "disagree": 0}, "on_each_pair's_order": {"agree": 1, "disagree": 0}, "mean_difference": 0.332, "mean_absolute_difference_as_percent_of_the_mean_size": 11.4, "mean_absolute_difference_in_changes_between_members_as_percent_of_their_mean_size": 23.8}}}, {"quantity": "the mean surface stress, in N/m", "methods_and_checks": ["Single points, in VASP unless another code is named, on r²SCAN+rVV10 structures that the learned potential PET-MAD searched, at 0 K with static nuclei. One-shot HSE06 is HSE06's energy and levels on r²SCAN+rVV10's orbitals, without self-consistency. It hasn't been checked against measurements. A search with twice the effort, from another seed, found a lower form, by over 0.02 J/m², in 3 of 34 films with an ending or moved ions that keep their phase. The largest gain was 0.09 J/m², or 8% of their mean surface energy. The records give the forms so found, but a film with no such start may have missed as much."], "members": [{"member": "n = 1", "note": "A film that we count as having left this phase is 0.80 J/m² lower in r²SCAN+rVV10. Any faces with which it leaves its phase are passed over, so its faces needn't be those that it has at other thicknesses.", "r²SCAN+rVV10": 1.46}, {"member": "n = 2", "note": "A film that we count as having left this phase is 0.28 J/m² lower in r²SCAN+rVV10. Any faces with which it leaves its phase are passed over, so its faces needn't be those that it has at other thicknesses.", "r²SCAN+rVV10": -0.45}]}]}